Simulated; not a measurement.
{"formula": "Co0.746Al0.254", "space_group": "Fm-3m", "property": "random alloy", "of": {"alloy": "Co1-xAlx", "x": 0.254}, "method": {"name": "r²SCAN on a special quasirandom cell of 63 atoms, at 0 K and without the entropy of mixing", "program": "The DFT code, and icet 4.0 for the arrangement", "known_error": "In our tests on eight alloys of two metals, the mixing energy missed the measured or fitted one by 17 meV per atom on average, and by 48 in Cu–Au; but only one of those (Fe–V) had Cr, Fe or Co, and in other tests the formation energies of several compounds of these metals were 100 to 200 meV per atom off."}, "notes": ["The cell's spins were started in the ferromagnetic order that was found for Co. No other start was tried, so a lower state may exist, and a real alloy's spins may be disordered. The mixing energy is taken from each end member's own lowest state, which for Al has no moments.", "In our tests on metals, r²SCAN made strong magnets' moments 14% too large on average, and gave moments to many that have no magnetic order, which can also shift a mixing energy.", "The distances are means over each shared site's 12 nearest atoms.", "The formation energy is relative to ferromagnetic fcc Co (lower in r²SCAN than its usual form) and fcc Al.", "r²SCAN puts the magnetic metals Cr, Fe and Co too low in energy beside many of their compounds, so one that has been made can seem unstable, most of all where that element is among its competing phases. In our tests, the formation energies of CoSb, Co₂P, Zr₂Co, HfCo₂, FeGe, FeSi and Cr₃Si lay about 0.1 to 0.2 eV per atom above measured ones, but those of Pt's alloys with Cr or Fe (CrPt₃, FePt, FePt₃ and Fe₃Pt) lay about as far below."], "values": {"mixing_energy_meV_per_atom": -124.1, "interaction_parameter_eV_per_shared_site": -0.655, "formation_energy_eV_per_atom": -0.124, "net_spin_moment_μB_per_atom": 1.2, "mean_sizes_of_spin_moments_in_atomic_spheres_μB": {"Co": 1.71}, "density_g_per_cm3": 7.3, "volume_Å3_per_atom": 11.56, "volume_above_vegards_law_percent": -3.7, "mean_nearest_neighbour_distances_Å": {"Co–Co": 2.53, "Co–Al": 2.53, "Al–Al": 2.67}}, "structure": {"cell": {"a": 3.589}, "sites": [[{"Co": 0.746, "Al": 0.254}, "4a", 0, 0, 0]], "relaxed_in": "r²SCAN", "starting_structure": "one between the relaxed Co and Al, both begun in the structure of Co, which is a measured one from the Crystallography Open Database"}, "ground_state": {"method": "r²SCAN", "program": "dft", "energy_above_hull_meV_per_atom": 149}, "notes_on_the_results": {"notes": ["Among measured and predicted phases the hull is of CoAl (Pm-3m) and Co in its lowest form, and lies 273 meV per atom below the end members in this structure, from which the mixing energy is taken.", "The mixing energy takes the end members on the cell's own k-points, and would be −124.4 meV per atom with them on their usual meshes. In our tests on small cells of metals, the k-points left errors of up to 4 meV per atom in the mixing energy.", "The structure is the supercell's average, in Co's symmetry, and the atoms lie up to 0.19 Å from its sites. A learned potential took the relaxation's first steps, and DFT finished it."]}, "run_times": {"this_property": ["r²SCAN single point, 15 runs: from 1 s (1 atom, 8×8×8 k-mesh, spin-polarised) to 91 s (1 atom, 9,450 k-points, spin-polarised) on 4 vCPUs, summing to 2.9 min.", "r²SCAN single point (63 atoms, 150 k-points, spin-polarised): 45 min on 32 vCPUs (AMD EPYC).", "r²SCAN relaxation, 9 runs: from 2 s (1 atom, 13×13×13 k-mesh, 2 steps) to 49 s (2 atoms, 4,000 k-points, spin-polarised, 8 steps) on 4 vCPUs, summing to 2.7 min.", "r²SCAN relaxation, 3 runs (spin-polarised): from 19 s (2 atoms, 10,976 k-points, 5 steps) to 2.6 h (63 atoms, 4×4×4 k-mesh, 6 steps) on 16 vCPUs (AMD EPYC), summing to 2.6 h.", "r²SCAN single point with band energies, 2 runs (1 atom): 1 s (14×14×14 k-mesh, bands at 376 k-points) and 11 s (27×27×27 k-mesh, bands at 515 k-points, spin-polarised) on 4 vCPUs (AMD EPYC).", "The learned potential PET-MAD, first guess at the structure, which DFT may not use (1 atom): 7 s on 4 vCPUs (AMD EPYC).", "The learned potential PET-OMat, relaxations of the shaken end members, with the choice of their supercell (63 atoms): 29 s on 4 vCPUs (AMD EPYC).", "icet and the learned potential PET-OMat, search for a special quasirandom structure, and its relaxation to start DFT from (63 atoms): 79 s on 4 vCPUs (AMD EPYC).", "Together these used 65 vCPU-hours.", "Its runs, timed or not, include those on its pure end members."]}}